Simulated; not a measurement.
{"formula": "PtF4", "space_group": "Fdd2", "property": "point defect", "of": {"defect": "interstitial H"}, "method": {"name": "HSE06 supercell at one k-point, with the atoms held where r²SCAN left them after a search in PBEsol, and corrected for its size", "program": "VASP 6.6.1, with our DFT code for the band gap and the permittivities, and pydefect 0.10.1 for the correction", "known_error": "Hydrogen's levels were 0.09 eV from measured ones on average in eight semiconductors, though in wide gaps it came out deep where a shallow state is also seen."}, "notes": ["Charges from +1 to −1 were calculated, in a supercell of 60 atoms whose images lie 9.6 Å apart. There, at one mean-value k-point, away from Γ, VASP relaxed 14 defect structures with PBEsol, and then, with r²SCAN, the best at each charge that the defect held. A relaxation stops, often at its first step in the second functional, once it is predicted to gain under 4 meV more in the first or 8 meV in the second, and that gain is counted. One that runs out of steps may have up to 50 meV left. The size correction (after Kumagai and Oba) uses a static permittivity of 3.4 to 5.0 by axis.", "Only its likeliest places were calculated, so a lower one may have been missed. Only the nearest neighbours are listed, so longer bonds may be left out.", "In such a compound of Pt, HSE06's gap may be too wide as well as too narrow, and the levels' depths err with it.", "The remaining notes are on the crystal's structure and ground state.", "In our tests on compounds of Rh, Ir, Pd, Pt or Au with oxygen or a halogen, the gap in r²SCAN was typically 30 to 50% narrower than HSE06's, which may itself be too wide.", "With spin–orbit coupling a gap in r²SCAN is usually too narrow, so it needn't be nearer the real one than the gap without."], "structure": {"cell": {"a": 9.289, "b": 9.564, "c": 5.739}, "sites": [["Pt", "8a", 0, 0, 0], ["F", "16b", 0.1181, 0.0858, 0.7768], ["F", "16b", 0.1199, 0.0878, 0.2601]], "relaxed_in": "r²SCAN", "starting_structure": "a measured one from the Crystallography Open Database"}, "values": {"host_band_gap_eV": 3.43, "transition_levels": [{"charges": "+1/0", "above_valence_band_eV": 1.51, "below_conduction_band_eV": 1.92}]}, "ground_state": {"method": "r²SCAN", "program": "our DFT code", "energy_above_hull_meV_per_atom": 0, "magnetic_order": "none"}, "notes_on_the_results": {"notes": ["VASP then ran HSE06 on two of the defect's structures and on the perfect cell, with the atoms held. Those are the states that were stable in r²SCAN or might become so, and the hybrid hasn't tested any other charge. The valence-band top is the perfect cell's highest level, moved by r²SCAN's step from its k-point to the true top, and the gap of 3.4 eV is HSE06's by our DFT code. These values leave out spin–orbit coupling, which narrows the ground state's gap by 0.13 eV.", "As the Fermi level rises through the gap, the defect's charge goes from +1 to 0. (+1/0) lies 1.51 eV above the valence-band top and 1.92 eV below the conduction-band bottom. No negative state was found to be stable in the gap.", "Counting from the valence-band top, the study from r²SCAN's energies, in the same gap, has (+1/0) at 1.69 eV.", "At a charge of +1, it has 2 F at 1.15 to 1.18 Å. At a charge of 0, with one unpaired electron and 77% of the atoms' spin on one Pt, it has 1 F at 1.01 Å."]}, "run_times": {"this_property": ["Our DFT code, r²SCAN single point (10 atoms, 72 k-points): 7 s on 4 vCPUs (AMD EPYC).", "Our DFT code, HSE06 single point with band energies (10 atoms, 105 k-points, bands at 3 k-points): 53 s on 16 vCPUs (AMD EPYC).", "Our DFT code, r²SCAN single point with band energies (10 atoms, 189 k-points, bands at 4 k-points): 26 s on 4 vCPUs (Intel Xeon).", "Our DFT code, r²SCAN DFPT Γ-point phonons, permittivity and Born charges with their ground state (10 atoms, 5×5×5 k-mesh, further k-points of its own for the field's response): 24 s on 16 vCPUs (AMD EPYC).", "pydefect, finite-size charge corrections, 15 runs: 2 to 4 s each on 4 vCPUs (AMD EPYC), summing to 40 s.", "Its runs, timed or not, include those on the perfect crystal, and the semilocal search for the defect's structures."]}}